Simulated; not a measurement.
{"formula": "FeGa5", "space_group": "I4/mcm", "property": "magnetic moments under pressure", "method": {"name": "r²SCAN, from cells of slightly less and more volume with the shape and atoms relaxed, at 0 K", "program": "dft", "known_error": "In our tests of r²SCAN on three strongly magnetic metals, the net moment's fall with pressure was within 12% of the measured one in two of them, but three times too small in YFe₂, and in 29 crystals whose d ln m/d ln V was 1 or more, another meta-GGA found no magnetic order in half, and typically differed by a factor of two in the rest."}, "notes": ["The remaining notes are on the crystal's structure and ground state.", "r²SCAN puts the magnetic metals Cr, Fe and Co too low in energy beside many of their compounds, so one that has been made can seem unstable, most of all where that element is among its competing phases.", "r²SCAN can give a metal moments that are too large, or that the real one lacks, and can choose the wrong order."], "structure": {"cell": {"a": 6.342, "c": 9.541}, "sites": [["Fe", "4a", 0, 0, 0.25], ["Ga", "4c", 0, 0, 0], ["Ga", "16l", 0.1523, 0.6523, 0.1458]], "relaxed_in": "r²SCAN", "starting_structure": "a guess, made by putting other elements into another crystal's structure, and relaxing or resizing it with learned potentials"}, "values": {"log_moment_slope_with_log_volume": 1.76, "hydrostatic_bulk_modulus_GPa": 82.4}, "ground_state": {"method": "r²SCAN", "program": "dft", "energy_above_hull_meV_per_atom": 57, "magnetic_order": "ferromagnetic"}, "notes_on_the_results": {"notes": ["With 2% less and more volume (steps of 0.02 in ln V), and the shape and atoms relaxed, in the same magnetic order, the pressure changes by +1.74 and −1.56 GPa, which is a bulk modulus of 82.4 GPa. Each 1% of volume changes a by 0.37% and c by 0.25%.", "The integral of the spin density's size, which is 0.40 μB per atom, changes by −3.53% when squeezed and by +3.51% when stretched, so d ln m/d ln V is 1.76. The net moment changes by −0.025 and +0.022 μB per formula unit."]}, "run_times": {"this_property": ["r²SCAN relaxation in a fixed cell, 7 runs (12 atoms, 8×8×8 k-mesh, spin-polarised): from 18 s (1 step) to 36 s (2 steps) on 16 vCPUs (AMD EPYC), summing to 3.1 min."]}}